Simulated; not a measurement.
{"formula": "Cu6ZnFe2Sn3S12", "space_group": "I-4", "property": "band gap and magnetic moments under pressure", "method": {"name": "r²SCAN, from cells of slightly less and more volume with the shape and atoms relaxed, at 0 K", "program": "dft", "known_error": "In our tests of r²SCAN on nine mostly stiff crystals without moments, the gap's dE/d ln V was on average 1.0 eV from the measured one and its dE/dP 7 meV per GPa, though a soft crystal's error per GPa can be many times that, and those tests say nothing of a magnet's slopes."}, "notes": ["The slopes leave out spin–orbit coupling, which can change them.", "The remaining notes are on the crystal's structure and ground state.", "r²SCAN can choose the wrong magnetic order, or give one to a crystal that really has none."], "caution": "Some of these results are doubtful; see the notes after them.", "values": {"gap_slope_with_pressure_meV_per_GPa": 22.4, "gap_slope_with_log_volume_eV": -1.7, "least_direct_gap_slope_with_log_volume_eV": null, "log_moment_slope_with_log_volume": 0.18, "hydrostatic_bulk_modulus_GPa": 76.0}, "structure": {"cell": {"a": 5.389, "c": 32.693}, "sites": [["Cu", "2a", 0, 0, 0], ["Cu", "2c", 0, 0.5, 0.25], ["Cu", "4e", 0, 0, 0.3335], ["Cu", "4f", 0, 0.5, 0.5833], ["Zn", "2b", 0, 0, 0.5], ["Fe", "4e", 0, 0, 0.1667], ["Sn", "2d", 0, 0.5, 0.75], ["Sn", "4f", 0, 0.5, 0.0833], ["S", "8g", 0.2346, 0.2586, 0.9598], ["S", "8g", 0.2389, 0.7366, 0.2067], ["S", "8g", 0.2388, 0.7379, 0.8734]], "relaxed_in": "r²SCAN", "starting_structure": "a calculated one from the Materials Project"}, "ground_state": {"method": "r²SCAN", "program": "dft", "energy_above_hull_meV_per_atom": 17, "band_gap_eV": 0.4, "band_gap_with_spin_orbit_eV": 0.4, "magnetic_order": "antiferromagnetic"}, "notes_on_the_results": {"notes": ["Those differ slightly, which adds to the error of any difference between the runs, and can by itself fail a check.", "With 1% less and more volume (steps of 0.01 in ln V), and the shape and atoms relaxed, in the same magnetic order, the pressure changes by +0.78 and −0.74 GPa, which is a bulk modulus of 76.0 GPa. Each 1% of volume changes a by 0.35% and c by 0.30%.", "The r²SCAN gap changes by +17 meV when squeezed and by −17 meV when stretched, so dE/d ln V is −1.70 eV and dE/dP is 22.4 meV per GPa.", "The least direct gap is given no slope, since the cell folds the bands of a smaller one.", "The integral of the spin density's size, which is 0.33 μB per atom, changes by −0.19% when squeezed and by +0.17% when stretched, so d ln m/d ln V is 0.18.", "The remaining notes are on the crystal's structure and ground state.", "Without a U, the gap in r²SCAN of a compound with moments on an open d shell can be several times too narrow."]}, "run_times": {"this_property": ["r²SCAN relaxation in a fixed cell, 7 runs (96 atoms, 24 k-points, spin-polarised): from 2.7 h (5 steps) to 4.6 h (7 steps) on 16 vCPUs (AMD EPYC), summing to 23 h.", "r²SCAN relaxation in a fixed cell, 2 runs (96 atoms, 24 k-points, spin-polarised, 1 step): 6.5 to 7.1 min each on 16 vCPUs (AMD EPYC).", "r²SCAN single point with band energies, 3 runs (96 atoms, 24 k-points, bands at 28 k-points, spin-polarised): 8.3 to 14 min each on 16 vCPUs (AMD EPYC), summing to 32 min.", "Together these used 388 vCPU-hours."]}}